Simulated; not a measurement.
{"material": "amorphous Zr₀.₉Al₀.₁O₁.₆₇N₀.₁₉ on Si", "family": "amorphous insulators on silicon, germanium and other cubic channels", "design": {"channel": "Si", "host": "Zr", "guest": "Al", "share": 0.1, "nitrogen": 0.1}, "what": "one cell of amorphous Zr₀.₉Al₀.₁O₁.₆₇N₀.₁₉", "formula": "Al4Zr32N6O61", "method": "Quenched from the melt with the learned potential PET-MAD, which also gave the vibrations, and relaxed with its cell in r²SCAN (our DFT code). The gap with vibrations is from one snapshot, so its difference from the gap at rest is noisy. A gap is at Γ. It passes over one filled level for every 20 anions, and up to as many empty ones that are spread over fewer than ten atoms. The optical permittivity is from r²SCAN in VASP.", "check_against_measurements": {"summary": "This method failed its check, against internal photoemission from one group on 12 channels and photoemission from seven groups on silicon. Between channels, a change in the insulator's conduction edge over the channel's valence edge was 0.68 eV off (root mean square), where 0.5 was allowed and predicting no change gives 0.70. A change of insulator was 0.69 eV off for electrons, against 0.64, and 0.87 for holes, against 0.92. Without silica, both were about twice as far off as predicting no change. Against internal photoemission, the conduction edges of insulators other than silica lay 0.5 eV too low on silicon, on average, and 0.5 eV too high on germanium. Barriers for holes were 0.7 eV too high on average, and Al₂O₃'s and HfO₂'s on silicon 0.9 to 2.3 eV too high. Nine of the alloy channels weren't compared, SiGe among them. The channel's gap, which the barrier for electrons subtracts, is unchecked, as are the density, the permittivity and the bonds.", "properties": {}}, "caveats": ["By our own rule, a cell is partly crystallised if its cations' strongest Bragg peak is over half a perfect crystal's. Glassy ones have 0.15 to 0.4 of it, and some lie between.", "The hybrid's gaps of these glasses can miss those of real films by about 2 eV either way. Silica's is 9.9 eV against a measured 8.9 (Afanas'ev and Stesmans, 2000)."], "quench_ps": 13.8, "partly_crystallised": false, "density_g_cm3": 5.132, "optical_permittivity_zz": 4.56, "gap_ev": {"r2scan": 3.637, "hse06": 4.551, "dielectric_dependent_pbe0": 5.047, "dielectric_dependent_pbe0_with_vibrations": 4.676}, "cations": {"Al": {"anions_around": 5.25, "median_bond_angstrom": 1.871}, "Zr": {"anions_around": 6.562, "median_bond_angstrom": 2.143}}, "largest_force_left_ev_angstrom": 0.036, "structure_from_learned_potential": {"lattice_angstrom": [[11.067, 0.0, 0.0], [0.0, 11.067, 0.0], [0.0, 0.0, 11.067]], "sites_fractional": [["Al", 0.0584, 0.7772, 0.5748], ["O", 0.9924, 0.204, 0.4191], ["Zr", 0.5831, 0.3442, 0.1782], ["Zr", 0.9805, 0.9903, 0.7128], ["Zr", 0.1657, 0.5438, 0.7608], ["Zr", 0.9294, 0.7132, 0.8187], ["O", 0.7789, 0.274, 0.7639], ["O", 0.3813, 0.8187, 0.6805], ["O", 0.5789, 0.4296, 0.7717], ["O", 0.1384, 0.4564, 0.1375], ["O", 0.8478, 0.8903, 0.142], ["O", 0.7791, 0.6821, 0.2477], ["Zr", 0.9472, 0.7699, 0.2702], ["O", 0.7091, 0.7316, 0.4957], ["Zr", 0.1402, 0.2066, 0.8192], ["O", 0.0424, 0.4272, 0.3856], ["O", 0.0918, 0.7027, 0.7189], ["Zr", 0.3571, 0.212, 0.025], ["O", 0.1986, 0.2822, 0.9853], ["Zr", 0.7602, 0.0974, 0.1581], ["Al", 0.8367, 0.6544, 0.5581], ["Zr", 0.2887, 0.9037, 0.5225], ["O", 0.1006, 0.8135, 0.0133], ["O", 0.8159, 0.0751, 0.9822], ["O", 0.2493, 0.0622, 0.4258], ["O", 0.5981, 0.9042, 0.7234], ["Zr", 0.1345, 0.6324, 0.0655], ["O", 0.1271, 0.0056, 0.1344], ["O", 0.1169, 0.9253, 0.6044], ["O", 0.1538, 0.5033, 0.5786], ["O", 0.996, 0.9278, 0.3448], ["Zr", 0.3684, 0.7067, 0.2766], ["O", 0.629, 0.8984, 0.9768], ["Zr", 0.7259, 0.9848, 0.8437], ["Zr", 0.8678, 0.3505, 0.3941], ["Zr", 0.8987, 0.4083, 0.8034], ["O", 0.7469, 0.2398, 0.5078], ["O", 0.5873, 0.4078, 0.3621], ["O", 0.0831, 0.3832, 0.7581], ["Zr", 0.6379, 0.2894, 0.8834], ["Zr", 0.6675, 0.5831, 0.8507], ["O", 0.7669, 0.6842, 0.9792], ["Zr", 0.2671, 0.8993, 0.089], ["O", 0.3648, 0.8723, 0.9175], ["N", 0.8212, 0.5885, 0.7234], ["Zr", 0.031, 0.3016, 0.1008], ["O", 0.1165, 0.6998, 0.259], ["O", 0.649, 0.5107, 0.1688], ["O", 0.6298, 0.9691, 0.2204], ["N", 0.0144, 0.1695, 0.6732], ["Zr", 0.8188, 0.5366, 0.0963], ["Zr", 0.3554, 0.1947, 0.5308], ["O", 0.9396, 0.1366, 0.174], ["O", 0.5274, 0.6538, 0.9498], ["N", 0.297, 0.5434, 0.3323], ["O", 0.157, 0.2263, 0.2139], ["O", 0.4847, 0.3329, 0.9861], ["Zr", 0.6749, 0.8008, 0.1134], ["O", 0.5765, 0.1158, 0.8391], ["O", 0.3476, 0.5456, 0.7186], ["O", 0.0154, 0.561, 0.8998], ["Zr", 0.0931, 0.32, 0.5609], ["Zr", 0.0849, 0.0812, 0.3138], ["O", 0.2495, 0.6156, 0.9104], ["N", 0.3188, 0.8837, 0.2716], ["O", 0.4692, 0.8838, 0.4541], ["O", 0.3229, 0.1214, 0.8687], ["O", 0.7935, 0.5194, 0.4475], ["O", 0.2028, 0.7436, 0.4951], ["Zr", 0.4363, 0.9916, 0.7931], ["O", 0.4047, 0.3029, 0.1996], ["Zr", 0.3976, 0.7015, 0.843], ["Al", 0.8448, 0.2059, 0.6333], ["O", 0.9141, 0.3653, 0.5896], ["Zr", 0.2545, 0.3766, 0.2697], ["N", 0.892, 0.8894, 0.8622], ["Zr", 0.56, 0.79, 0.5847], ["O", 0.9761, 0.2827, 0.9315], ["O", 0.0781, 0.04, 0.8715], ["O", 0.7053, 0.2338, 0.2852], ["Zr", 0.4855, 0.4915, 0.6251], ["O", 0.9588, 0.6481, 0.1174], ["O", 0.3702, 0.0422, 0.6321], ["Zr", 0.6468, 0.5908, 0.3568], ["O", 0.8899, 0.3914, 0.1935], ["O", 0.244, 0.3029, 0.437], ["O", 0.3062, 0.7109, 0.1087], ["O", 0.5544, 0.6529, 0.7125], ["O", 0.5471, 0.7224, 0.2408], ["O", 0.3905, 0.0539, 0.1205], ["N", 0.761, 0.4393, 0.9403], ["Al", 0.6069, 0.2627, 0.4374], ["O", 0.2463, 0.2547, 0.6656], ["O", 0.5057, 0.616, 0.4847], ["Zr", 0.9787, 0.9692, 0.0151], ["O", 0.8071, 0.0512, 0.6837], ["O", 0.6623, 0.2214, 0.0648], ["O", 0.4961, 0.1478, 0.3993], ["Zr", 0.4622, 0.0011, 0.2901], ["O", 0.9704, 0.6882, 0.458], ["O", 0.9094, 0.8013, 0.6401], ["Zr", 0.1358, 0.584, 0.4125], ["O", 0.4963, 0.3154, 0.5601]]}, "structure_after_r2scan": {"lattice_angstrom": [[11.136, -0.15, -0.153], [-0.15, 11.28, -0.01], [-0.153, -0.01, 10.532]], "sites_fractional": [["Al", 0.0766, 0.7686, 0.5714], ["O", 0.9665, 0.209, 0.4431], ["Zr", 0.6051, 0.3373, 0.1657], ["Zr", 0.992, 0.9875, 0.6995], ["Zr", 0.1726, 0.5442, 0.7642], ["Zr", 0.9453, 0.72, 0.8301], ["O", 0.7949, 0.2522, 0.7682], ["O", 0.3896, 0.8176, 0.6917], ["O", 0.5946, 0.4318, 0.7509], ["O", 0.1032, 0.4351, 0.1161], ["O", 0.8522, 0.8916, 0.1388], ["O", 0.7728, 0.6954, 0.2396], ["Zr", 0.9491, 0.7865, 0.2681], ["O", 0.7052, 0.735, 0.4991], ["Zr", 0.1473, 0.2067, 0.8283], ["O", 0.0168, 0.4234, 0.3839], ["O", 0.105, 0.7012, 0.7238], ["Zr", 0.3929, 0.2068, 0.0149], ["O", 0.243, 0.2843, 0.0096], ["Zr", 0.7421, 0.0686, 0.1404], ["Al", 0.8409, 0.6682, 0.5596], ["Zr", 0.2873, 0.913, 0.5003], ["O", 0.054, 0.781, 0.0001], ["O", 0.8437, 0.0814, 0.9742], ["O", 0.2191, 0.074, 0.4268], ["O", 0.6029, 0.9126, 0.7297], ["Zr", 0.1384, 0.6248, 0.0841], ["O", 0.1112, 0.9874, 0.1505], ["O", 0.1308, 0.9152, 0.6029], ["O", 0.1507, 0.5107, 0.5655], ["O", 0.9811, 0.9285, 0.3774], ["Zr", 0.3601, 0.7091, 0.2962], ["O", 0.6564, 0.9402, 0.9958], ["Zr", 0.7397, 0.0084, 0.8276], ["Zr", 0.8389, 0.3711, 0.412], ["Zr", 0.9106, 0.4067, 0.807], ["O", 0.7393, 0.2391, 0.5074], ["O", 0.6359, 0.3937, 0.3599], ["O", 0.0941, 0.3837, 0.7611], ["Zr", 0.6483, 0.2922, 0.8653], ["Zr", 0.684, 0.5839, 0.8427], ["O", 0.7896, 0.6834, 0.9795], ["Zr", 0.2687, 0.9121, 0.1104], ["O", 0.3678, 0.8778, 0.9274], ["N", 0.8276, 0.5952, 0.7264], ["Zr", 0.9826, 0.2933, 0.1192], ["O", 0.1226, 0.7415, 0.2494], ["O", 0.6459, 0.5185, 0.1647], ["O", 0.6383, 0.936, 0.2342], ["N", 0.0276, 0.1693, 0.6757], ["Zr", 0.8192, 0.5438, 0.1086], ["Zr", 0.3382, 0.2016, 0.5208], ["O", 0.9061, 0.1318, 0.2033], ["O", 0.556, 0.6948, 0.9596], ["N", 0.2585, 0.5466, 0.269], ["O", 0.1203, 0.2251, 0.2171], ["O", 0.5093, 0.3439, 0.9822], ["Zr", 0.6628, 0.7904, 0.1014], ["O", 0.5677, 0.1248, 0.833], ["O", 0.3509, 0.5463, 0.7275], ["O", 0.0183, 0.5554, 0.9044], ["Zr", 0.0921, 0.3281, 0.5564], ["Zr", 0.0503, 0.0867, 0.3311], ["O", 0.2571, 0.6137, 0.926], ["N", 0.3271, 0.8959, 0.2934], ["O", 0.4774, 0.882, 0.4601], ["O", 0.32, 0.1168, 0.8647], ["O", 0.7942, 0.5392, 0.4554], ["O", 0.2183, 0.737, 0.4788], ["Zr", 0.4327, 0.9914, 0.7891], ["O", 0.4211, 0.3033, 0.2013], ["Zr", 0.4015, 0.7109, 0.8585], ["Al", 0.8611, 0.1994, 0.6186], ["O", 0.9115, 0.3705, 0.6056], ["Zr", 0.2477, 0.3626, 0.2222], ["N", 0.8835, 0.8938, 0.845], ["Zr", 0.5636, 0.7938, 0.5946], ["O", 0.9934, 0.2776, 0.9351], ["O", 0.088, 0.0338, 0.8709], ["O", 0.6339, 0.1765, 0.271], ["Zr", 0.4766, 0.4922, 0.6187], ["O", 0.9736, 0.601, 0.191], ["O", 0.3606, 0.0426, 0.625], ["Zr", 0.6431, 0.5973, 0.3505], ["O", 0.8362, 0.3764, 0.2049], ["O", 0.2362, 0.3164, 0.4166], ["O", 0.3056, 0.7353, 0.1132], ["O", 0.5537, 0.6508, 0.7146], ["O", 0.5346, 0.7151, 0.2394], ["O", 0.4016, 0.0533, 0.1274], ["N", 0.7711, 0.4396, 0.9396], ["Al", 0.5958, 0.2499, 0.4337], ["O", 0.2515, 0.2664, 0.6665], ["O", 0.4914, 0.6065, 0.4642], ["Zr", 0.9765, 0.9596, 0.0067], ["O", 0.8208, 0.0461, 0.6547], ["O", 0.6831, 0.219, 0.0471], ["O", 0.4867, 0.1288, 0.4347], ["Zr", 0.4904, 0.004, 0.2999], ["O", 0.9771, 0.6889, 0.4513], ["O", 0.9271, 0.7972, 0.6363], ["Zr", 0.113, 0.5769, 0.3846], ["O", 0.4831, 0.3277, 0.5363]]}, "run_times": ["r²SCAN and HSE06 on the channel's crystal in our DFT code (8 atoms): 26 s on 16 vCPUs (Intel Xeon).", "melt, quench and vibrations of the glass with PET-MAD, 6 runs (103 atoms): 1,138 to 2,050 s each on 4 vCPUs (AMD EPYC, Intel Xeon).", "r²SCAN relaxation of the glass in our DFT code, 6 runs (103 atoms): 181 to 484 s each on 16 vCPUs (AMD EPYC, Intel Xeon).", "levels of the glass in our DFT code, once with HSE06 and twice with dielectric-dependent PBE0, 6 runs (103 atoms): 314 to 489 s each on 16 vCPUs (Intel Xeon).", "melt and quench of the insulator on the channel with PET-MAD, 10 runs (217 atoms): 879 to 1,432 s each on 16 vCPUs (AMD EPYC).", "r²SCAN relaxation of the stack in our DFT code, 10 runs (217 atoms): 116 to 208 s each on 16 vCPUs (AMD EPYC, Intel Xeon)."]}